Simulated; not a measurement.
{"formula": "MgZnSe2", "space_group": "P-4m2", "property": "a dopant's or impurity's charge states, levels and formation energy", "of": {"defect": "interstitial F"}, "series": ["Guests between the atoms in MgZnSe2 (P-4m2)", "F between the atoms in different crystals"], "results": {"r²SCAN+rVV10": {"method": {"name": "r²SCAN+rVV10 supercell at one k-point, searched from several starting structures in PBEsol, corrected for its size, and set against HSE06's band edges, with the energies of the states that are stable or nearly so from a larger supercell of 96 atoms", "program": "VASP 6.6.1 for the supercells and the alignment of the band edges, and our DFT code for the host's permittivities, gap in HSE06 and competing phases, with our own scripts for the search, the relaxations and the size correction", "known_error": "As it's run here, against 10 measured levels of interstitials (all in Si or Ge), this method was 0.08 eV off on average, or 7% of the gap (18% at worst), where guessing mid-gap is 27% off. Any that it didn't find in the gap (2) count as at its edge. That passed our mark. The tests of the method as it's run here weren't blind: the calculation, and our rules for which values count, were refined after results on those cases had been seen, though nothing was fitted to them. Localised holes have come out as much as 0.8 eV too deep, which for Zn in Ga₂O₃ was 108% of the measured depth. Formation energies were checked only for 8 interstitial 3d metals in Si, and were 0.43 eV (16%) from measured ones on average, and mostly too low.", "formation_energies": "They are VASP's, all raised by 0.06 eV, which is our DFT code's difference from it on single points at a charge of −1, each with its own elements. That is because VASP's PAW files here are lighter."}, "values": {"host_band_gap_in_HSE06_eV": 2.94, "stable_charges": [1, 0, -1], "transition_levels": [{"charges": "+1/0", "above_valence_band_eV": null, "below_conduction_band_eV": null}, {"charges": "0/-1", "rests_on": "the carrier's orbital in the distorted cell without it, which avoids self-interaction", "above_valence_band_eV": 0.78, "below_conduction_band_eV": 2.16, "kind": "hole localised at the defect"}], "formation_energy_with_fermi_level_at_valence_band_top_eV": {"+1": 1.3, "0": 1.88, "-1": 2.66}, "formation_energy_with_fermi_level_in_mid_gap_eV": 1.19, "growth_for_these_energies": {"favours_the_defect": "most", "chemical_potentials_from_elements_at_0_K_eV": {"F": -4.38}, "in_equilibrium_with": ["the phases into which the crystal would decompose, in its place", "solid MgSe₂ from the Materials Project", "solid MgSe from the Materials Project", "solid MgF₂ from the Materials Project"]}, "unpaired_electrons": {"+1": 0, "0": 1, "-1": 0}, "capture_of_a_carrier": {"charge_before": 0, "captures": "electron", "zero_phonon_line_eV": 2.16, "mean_phonon_energy_meV": 19, "huang_rhys_factor": 63.4, "classical_barrier_to_nonradiative_capture_eV": 0.19, "emission_peak_if_radiative_eV": 0.95, "emission_width_at_300_K_eV": 0.6}}, "bader_charges": {"method": "Bader's partition of r²SCAN+rVV10's density in our DFT code, on VASP's structures and spins, in units of e. They are usually much smaller than formal charges.", "by_the_cell's_charge": {"+1": {"guest": -0.92, "nearest_neighbours": [{"element": "Mg", "count": 2, "mean_charge": 1.69, "in_the_perfect_crystal": 1.65}]}, "−1": {"guest": -0.94, "nearest_neighbours": [{"element": "Mg", "count": 2, "mean_charge": 1.68, "in_the_perfect_crystal": 1.65}]}}}, "second_code": {"method": "Our DFT code repeated the stable states in r²SCAN+rVV10 as single points on VASP's structures and spins, with its own PAW files and its own energies of the elements. It then searched each for a lower electronic state, with the spin free and the atoms held. The structures, the band edges, any change in a larger supercell and any hydrogen-like estimate are taken from the first calculation, so those aren't checked. For a localised carrier only the closed shell at its structure was repeated, since its energy is taken from that.", "levels_above_valence_band": {"(0/−1)": {"VASP_eV": 0.78, "dft_eV": 0.77, "difference_as_percent_of_the_gap": -0.2}}, "formation_energy_from_the_elements_in_mid_gap": {"VASP_eV": -3.25, "dft_eV": -3.19, "difference_as_percent": 1.7}, "search_by_charge": {"+1": "It found no state more than 0.05 eV lower.", "−1": "It found no state more than 0.05 eV lower."}}}, "HSE06": {"method": {"name": "HSE06 supercell at one k-point, with the atoms relaxed from where r²SCAN+rVV10 left them after a search in PBEsol, and corrected for its size, with r²SCAN+rVV10's changes of energy in a larger supercell of 96 atoms", "program": "Our DFT code, after the semilocal runs in VASP 6.6.1, with our own scripts for the search, the relaxations and the size correction", "known_error": "As it's run here, against 9 measured levels of interstitials (all in Si or Ge), this method was 0.13 eV off on average, or 12% of the gap (28% at worst), where guessing mid-gap is 26% off. Any that it didn't find in the gap (2) count as at its edge. That missed our pass mark, since it lacked over a fifth of the levels. It gave no value for 1 more. The tests of the method as it's run here weren't blind: the calculation, and our rules for which values count, were refined after results on those cases had been seen, though nothing was fitted to them. It usually binds a localised hole less deeply than the study in r²SCAN does."}, "values": {"host_band_gap_eV": 2.94, "stable_charges": [1, -1], "transition_levels": [{"charges": "+1/-1", "above_valence_band_eV": 0.8, "below_conduction_band_eV": 2.14}]}}, "DD-RSH-CAM": {"method": {"name": "DD-RSH-CAM supercell at one k-point, with the atoms relaxed from where r²SCAN+rVV10 left them after a search in PBEsol, and corrected for its size, with r²SCAN+rVV10's changes of energy in a larger supercell of 96 atoms", "program": "Our DFT code, after the semilocal runs in VASP 6.6.1, with our own scripts for the search, the relaxations and the size correction", "known_error": "As it's run here, against 9 measured levels of interstitials (all in Si or Ge), this method was 0.23 eV off on average, or 20% of the gap (54% at worst), and mostly too high, where guessing mid-gap is 26% off. Any that it didn't find in the gap (2) count as at its edge. That missed our pass mark, since it lacked over a fifth of the levels. It gave no value for 1 more. The tests of the method as it's run here weren't blind: the calculation, and our rules for which values count, were refined after results on those cases had been seen, though nothing was fitted to them. Localised holes have come out over 1 eV too deep, which for Li in MgO is over 150% of the measured depth."}, "values": {"host_band_gap_eV": 3.75, "stable_charges": [1, -1], "transition_levels": [{"charges": "+1/-1", "above_valence_band_eV": 1.15, "below_conduction_band_eV": 2.6}]}}}, "formation_energy_from_the_elements_in_mid_gap": {"about": "The guest comes from its element at 0 K, and any atom that it replaces returns to its own, so no compound limits their chemical potentials. The Fermi level is in the middle of HSE06's gap, and each method has its own lowest charge there. The elements have r²SCAN's structures and magnetic orders in each method, but for weak moments and moves worth under 0.05 eV, and any change that r²SCAN found in a larger supercell is added in each. Unless it's noted otherwise, the r²SCAN and rev-vdW-DF2 values are VASP's, shifted by our DFT code's difference from it on single points in r²SCAN. The HSE06 value comes from the same code and supercells as its levels, with no dispersion forces. The rev-vdW-DF2 value comes from single points in VASP on r²SCAN's structures and spins, at each charge within 0.5 eV of the lowest in r²SCAN. HSE06's and rev-vdW-DF2's formation energies haven't been checked against measurements.", "r²SCAN+rVV10": {"program": "VASP, shifted towards our DFT code", "charge": -1, "energy_eV": -3.19}, "HSE06": {"program": "our DFT code", "charge": -1, "energy_eV": -2.79, "by_charge_with_fermi_level_at_valence_band_top_eV": {"+1": -2.93, "−1": -1.32}}, "rev-vdW-DF2": {"program": "VASP, shifted towards our DFT code", "charge": -1, "energy_eV": -2.98}, "agreement": {"on_the_sign": "they agree", "spread_eV": 0.4, "spread_as_percent_of_the_mean_size": 13}}, "explaining_quantities": {"about": "These are for the first supercell, and the charges that came out stable, except those whose energy is only an estimate. Each functional relaxes from the last one's structure, and stops once it's predicted to gain under 8 meV more (16 in r²SCAN, after its first step), so distances may be a few hundredths of an Å off its own minimum, or still the last one's. One k-point can split bonds that should be equal, by as much as 6% for a soft centre in a narrow gap, and so a splitting of that size doesn't show a real distortion. A guest's move off its site may be false too. Orbitals are Kohn–Sham ones at the supercell's one k-point, which misses the band edges, and count from that functional's own valence-band top with no correction for the cell's charge, so they aren't transition levels. The nearest atoms needn't all be bonded.", "host_band_edges_on_r²SCAN+rVV10's_structure_with_the_mean_potentials_aligned": {"r²SCAN+rVV10": {"valence_band_top_eV": 0.0, "conduction_band_bottom_eV": 2.42}, "HSE06": {"valence_band_top_eV": -0.35, "conduction_band_bottom_eV": 2.6}}, "host_static_permittivity_in_r²SCAN_principal_values": [7.8, 8.1, 8.1], "r²SCAN+rVV10": {"moments_and_shares": "within VASP's atomic spheres", "by_charge": {"+1": {"nearest_atoms_Å": {"Mg": [1.88, 1.93], "Se": [2.63, 3.37]}, "largest_move_of_a_host_atom_Å": 1.63, "the_cell's_moment_μB": 0, "highest_filled_orbital": {"eV": -0.19, "percent_on_the_guest": 0}, "lowest_empty_orbital": {"eV": 2.19, "percent_on_the_guest": 4}}, "0": {"nearest_atoms_Å": {"Mg": [1.86, 1.91], "Se": [2.71, 3.14]}, "largest_move_of_a_host_atom_Å": 0.73, "percent_of_the_trapped_carrier_on_the_guest": 6}, "-1": {"no_atom_moved_in_this_functional": true, "nearest_atoms_Å": {"Mg": [1.94, 1.95], "Zn": [2.59, 2.68]}, "largest_move_of_a_host_atom_Å": 0.41, "the_cell's_moment_μB": 0, "highest_filled_orbital": {"eV": -0.04, "percent_on_the_guest": 0}, "lowest_empty_orbital": {"eV": 3.45, "percent_on_the_guest": 0}}}}, "HSE06": {"moments_and_shares": "Hirshfeld's and Voronoi's, in our DFT code", "by_charge": {"+1": {"nearest_atoms_Å": {"Mg": [1.88, 1.93], "Se": [2.65, 3.36]}, "largest_move_of_a_host_atom_Å": 1.66, "the_cell's_moment_μB": 0, "highest_filled_orbital": {"eV": -0.21, "percent_on_the_guest": 0}, "lowest_empty_orbital": {"eV": 2.99, "percent_on_the_guest": 6}}, "-1": {"no_atom_moved_in_this_functional": true, "nearest_atoms_Å": {"Mg": [1.95, 1.95], "Zn": [2.59, 2.68]}, "largest_move_of_a_host_atom_Å": 0.41, "the_cell's_moment_μB": 0, "highest_filled_orbital": {"eV": -0.06, "percent_on_the_guest": 0}, "lowest_empty_orbital": {"eV": 4.04, "percent_on_the_guest": 0}}}}, "DD-RSH-CAM": {"moments_and_shares": "Hirshfeld's and Voronoi's, in our DFT code", "by_charge": {"+1": {"nearest_atoms_Å": {"Mg": [1.86, 1.91], "Se": [2.65, 3.34]}, "largest_move_of_a_host_atom_Å": 1.67, "the_cell's_moment_μB": 0, "highest_filled_orbital": {"eV": -0.21, "percent_on_the_guest": 0}, "lowest_empty_orbital": {"eV": 3.72, "percent_on_the_guest": 6}}, "-1": {"nearest_atoms_Å": {"Mg": [1.93, 1.93], "Zn": [2.58, 2.66]}, "largest_move_of_a_host_atom_Å": 0.42, "the_cell's_moment_μB": 0, "highest_filled_orbital": {"eV": -0.04, "percent_on_the_guest": 0}, "lowest_empty_orbital": {"eV": 4.85, "percent_on_the_guest": 0}}}}}, "structure": {"host": {"relaxed_in": "r²SCAN+rVV10", "relaxed_by": "our DFT code", "cell": {"a": 4.081, "c": 5.816}, "sites": [["Mg", "1a", 0, 0, 0], ["Zn", "1c", 0.5, 0.5, 0.5], ["Se", "2g", 0, 0.5, 0.2628]], "starting_structure": "an ordered model of a disordered alloy, made by putting other elements into a structure from the Materials Project or the Crystallography Open Database and relaxing it with the learned potential PET-OMat"}, "defect_in_r²SCAN+rVV10": {"supercell_vectors_Å": [[-4.081, -8.161, -5.816], [4.081, -8.161, 5.816], [-8.161, 4.081, 5.816]], "the_16_nearest_atoms_from_the_guest_by_charge_Å": {"+1": [["Mg", -1.78, 0.08, 0.61], ["Mg", 1.89, 0.25, 0.3], ["Se", 0.96, 0.81, -2.31], ["Se", 2.14, -1.76, 1.92], ["Se", -1.92, -1.97, 2.05], ["Zn", 0.28, -1.94, -2.9], ["Se", -1.85, 2.18, 2.02], ["Se", 2.13, 2.21, 1.94], ["Zn", -0.47, 2.7, -2.47], ["Zn", 0.16, -1.88, 3.35], ["Se", -3.7, 0.14, -1.11], ["Se", 0.1, -3.72, -1.21], ["Zn", 0.16, 2.16, 3.42], ["Mg", 2.1, -3.72, 0.33], ["Se", 4.21, 0.04, -0.95], ["Mg", -1.87, -3.93, 0.44]], "0": [["Mg", -1.86, -0.02, -0.08], ["Mg", 1.87, -0.02, -0.41], ["Se", 0.51, -0.06, -2.66], ["Se", -1.96, 2.16, 1.18], ["Se", -1.93, -2.21, 1.16], ["Zn", 0.17, 2.05, 2.42], ["Zn", 0.19, -2.09, 2.41], ["Se", 2.21, 2.06, 1.05], ["Se", 2.24, -2.1, 1.05], ["Se", 0.2, -0.02, 3.76], ["Se", -3.65, -0.05, -1.97], ["Zn", 0.19, 2.14, -3.66], ["Zn", 0.14, -2.26, -3.65], ["Mg", -1.83, 4.07, -0.48], ["Se", 0.19, 3.99, -2.06], ["Se", 4.1, 0.01, -1.89]], "-1": [["Mg", -1.69, -0.03, -0.96], ["Mg", 1.69, -0.02, -0.96], ["Zn", 0.0, 1.97, 1.69], ["Zn", 0.03, -2.06, 1.71], ["Se", 0.01, -0.05, -2.92], ["Se", 2.12, 2.1, 0.43], ["Se", -2.13, 2.1, 0.44], ["Se", -2.07, -2.18, 0.42], ["Se", 2.13, -2.15, 0.42], ["Se", 0.04, -0.04, 3.16], ["Zn", 0.03, 2.01, -4.16], ["Se", -3.88, -0.05, -2.55], ["Se", 3.91, -0.02, -2.52], ["Zn", -0.01, -2.11, -4.16], ["Mg", -2.01, 4.07, -1.12], ["Mg", 2.1, 4.03, -1.17]]}}}, "notes": {"on all the methods": ["Charges from +1 to −1 were calculated, in a supercell of 48 atoms whose images lie 10.8 Å apart. There, at one mean-value k-point, away from Γ, VASP relaxed 76 defect structures with PBEsol, and then, with r²SCAN+rVV10, the best at each charge that the defect held. A relaxation stops, often at its first step in the second functional, once it is predicted to gain under 4 meV more in the first or 8 meV in the second (16 after its first step), and that gain is counted. One that runs out of steps may have up to 50 meV left. The size correction (after Kumagai and Oba) uses a static permittivity of 7.8 to 8.1 by axis. Of the structures in PBEsol, 52 began from random places, at charges of +1, 0 and −1, and one of these came to no usable end. An earlier best structure at each such charge was also relaxed further in PBEsol, towards a tolerance of 0.2 meV. Where PBEsol left other forms near the best there, the lowest few were relaxed in r²SCAN+rVV10 too. Last, four in PBEsol began from the best structure of a nearby charge. That stage, with its finds carried to nearby charges, lowered the first supercell's own state by 0.25 eV at +1 and 0.34 eV at 0. Since the first supercell's size can decide between close structures, one more of them, at a charge of −1, was relaxed in r²SCAN+rVV10 in a larger one too. No clearly lower state came of that.", "Only its likeliest places and some random ones were calculated, so a lower one may have been missed.", "A guest that takes a host atom's site, and leaves that atom between the others, can count as this defect too, but the search often misses such forms. The values aren't compared with those of the two as separate defects, which may cost less.", "Only the nearest neighbours are listed, so longer bonds may be left out.", "Every value leaves out spin–orbit coupling, which in r²SCAN+rVV10 narrows the host's gap by 0.12 eV (5%).", "The host was relaxed with its symmetry kept. On a coarser k-mesh that both codes took, VASP's gap with the supercell's PAW files differs from our DFT code's in HSE06 by −0.015 eV (−0.5%), and in DD-RSH-CAM by −0.023 eV (−0.6%).", "DD-RSH-CAM's share of exact exchange comes from the electronic permittivity in r²SCAN, and wasn't made self-consistent. Fitted to the screening in the random-phase approximation on r²SCAN's bands, its inverse range is 1.19 Å⁻¹.", "The search can still miss a lower structure. In 91 settled defects of a random sample, twelve further random starting structures at each charge that they held lowered the least energy at some Fermi level by over 0.1 eV in 11, in r²SCAN's first supercell. The median of those falls was 0.4 eV (17% of the gap), and the largest 1.9 eV. Counting unstable charges too, 27 of 424 states fell by over 0.1 eV. This record's search had one more round than was tested there, and how often that still misses a structure wasn't measured.", "At a charge of +1 and 0, the search's last stage replaced its earlier state, for a gain of under 0.5 eV. That earlier state could still be the lower in a larger supercell or a hybrid.", "To scale any error here, 0.1 eV is 3.4% of this crystal's gap in HSE06. The tests and other runs of ours that the methods' notes cite mostly used earlier builds of the programs."], "on r²SCAN+rVV10": ["Aligned by the mean electrostatic potential, HSE06's valence-band top lies 0.35 eV below r²SCAN+rVV10's, and its conduction-band bottom 0.17 eV above r²SCAN+rVV10's, whose gap is 2.42 eV with the supercell's settings. Unless it is said below, a deep level stays put while those edges move, so its depth changes by that edge's shift.", "With r²SCAN+rVV10, VASP also relaxed the states that are stable or nearly so in a larger supercell, of 96 atoms whose images lie 14.2 Å apart, and corrected them likewise. That changed their energies by +0.12 eV at +1, +0.07 eV at 0 with the hole trapped and +0.01 eV at −1. The results include those changes, while the structures and the relaxation that follows a capture are the first cell's. Any other charge takes the change of the nearest one that was repeated without a trapped carrier. Counting from the valence-band top, the first cell alone gave (+1/0) at 0.63 eV; (0/−1) at 0.83 eV.", "The level (+1/0) isn't settled, since if the localised hole comes out too deep, it comes out too near the valence band. The crossing (+1/−1) doesn't depend on that, and lies 0.68 eV above the valence-band top. At the level (0/−1) the hole is localised on a single Se (one with 2 Mg and 2 Zn neighbours). Its energy is taken from the orbital that it empties, in the distorted cell with that orbital filled, since r²SCAN would spread it out, and moves with the valence-band top from r²SCAN to HSE06.", "At a charge of −1, it has 2 Mg at 1.95 Å. At a charge of +1, it has 2 Mg at 1.88 to 1.93 Å, and one Se atom has moved 1.6 Å away from it, and two Se have formed a bond of 2.39 Å. At a charge of 0 the defect has the localised hole. 69% of its orbital is on one Se, with 6% on another Se and 6% on one F nearby. The first Se's 2 bonds to Zn, of 2.41 Å, lengthen by 0.03 Å, and its 2 bonds to Mg, of 2.59 Å, lengthen by between 0.05 and 0.92 Å. The Se moves 0.55 Å relative to those neighbours.", "These energies put the crystal 29 meV per atom above its competing phases of other formulas, which is within the functional's error, so it is taken as level with them, which narrows the chemical potentials' range or fixes them. From its element at 0 K, whatever else that would form, it costs 4.38 eV less.", "At a charge of 0 the defect can capture an electron from the conduction-band bottom, which frees 2.16 eV. Of that relaxation, 0.14 eV is the correction for the cell's size, mostly for the ions' polarisation beyond it. The motion and its forces are only those within the cell. By the forces that set off that motion, the phonons' mean energy is 19 meV, and so the Huang–Rhys factor is 63. That makes the band 0.36 eV wide at half its height in the cold, and 0.60 eV at 300 K. The two states' parabolas cross 0.19 eV up, which is the classical barrier to capture without light. Any error in HSE06's gap passes into these energies. Stiff modes rule the phonons' mean energy, so the Huang–Rhys factor is a lower bound. In our tests of an earlier version of this method in GaN, emission peaks were 0.15 to 0.9 eV too low, or 4 to 26% of its gap.", "These numbers aren't settled, and are only for information. Counted from the valence-band top, the runs put the level (+1/0) at 0.58 eV.", "F₂ is taken as no richer than at 1000 K and 1 bar, and all else is at 0 K. With the Fermi level less than 0.29 eV below the conduction-band bottom its energy is below zero, so it would form until it had pushed the Fermi level back.", "The charge 0 is stable by only 0.10 eV, which is within this method's error, so it may not be stable at all. HSE06 often makes so wide a gap too narrow, by a few tenths of an eV or, in the widest, by over 2 eV, so levels may lie further from one edge or both than is given, and one just inside the true gap may be missed. The edges' error also passes into the formation energies of charged states, and of those with a shallow or localised carrier.", "The chemical potentials rest on energies at 0 K in r²SCAN+rVV10, by our DFT code, of the elements, the host and any competing phases, each relaxed within its symmetry and searched for lower magnetic states in small cells. Those phases were picked from lists of known and predicted crystals by earlier calculations and learned potentials' estimates, so one may have been missed. Unmeasured cells that seem to be only the host with a little of the guest weren't counted."], "on HSE06": ["Our DFT code then relaxed the perfect cell and four of the defect's structures in HSE06, on the same lattice but without dispersion forces. The perfect cell's atoms moved by up to 0.01 Å, which gained 0.00 eV, and the defect's structures were given the same moves beforehand. The valence-band top and the gap of 2.94 eV are HSE06's by our DFT code for the crystal's own cell, whose atoms were relaxed likewise, but on a k-mesh and with its symmetry kept. That hardly changed the gap.", "At each structure's end our DFT code searched for a lower electronic state, with the net spin free. The atoms were held in that search, so it can miss a state that is lower only once they have moved. For the states that count it found none more than 0.03 eV lower.", "With r²SCAN+rVV10, VASP also relaxed the states that are stable or nearly so in a larger supercell, of 96 atoms whose images lie 14.2 Å apart, and corrected them likewise. That changed their energies by +0.12 eV at +1, +0.07 eV at 0 and +0.01 eV at −1. HSE06 wasn't run in that cell, and its energies at those charges are given the same changes. Any other charge takes the change of the nearest one that was repeated without a trapped carrier. Where its own hole is spread and not trapped, that state takes the change of the one without it.", "As the Fermi level rises through the gap, the defect's charge goes from +1 to −1. (+1/−1) lies 0.80 eV above the valence-band top and 2.14 eV below the conduction-band bottom. It takes more than one electron at once (negative U), and there the charge 0 lies 0.36 eV higher.", "Counting from the valence-band top, the study from r²SCAN+rVV10's energies, in the same gap, has (+1/0) unsettled at 0.58 eV; (0/−1) at 0.78 eV. That study's energy at a charge of 0 isn't plain r²SCAN's, whose self-interaction tends to spread a carrier. The trapped hole's energy is taken from its orbital, as calculated in the same structure without that carrier.", "At a charge of −1, it has 2 Mg at 1.95 Å. At a charge of +1, it has 2 Mg at 1.88 to 1.93 Å, and one Se atom has moved 1.7 Å away from it, and two Se have formed a bond of 2.37 Å.", "The defect's own relaxation in HSE06 gained 0.01 eV at +1, 0.01 eV at 0 and 0.00 eV at −1. With self-interaction taken out, the study in r²SCAN traps a hole 0.78 eV from the valence-band top, at a charge of 0. Methods can differ by half an eV or more on such a carrier, even on one structure.", "The following capture's numbers are only for information, and aren't settled, since one of its two states isn't counted as stable. At a charge of 0 the defect can capture an electron from the conduction-band bottom, which frees 2.50 eV. Of that relaxation, 0.12 eV is the correction for the cell's size, mostly for the ions' polarisation beyond it. The motion and its forces are only those within the cell. By the forces that set off that motion, the phonons' mean energy is 20 meV, and so the Huang–Rhys factor is 62. That makes the band 0.36 eV wide at half its height in the cold, and 0.60 eV at 300 K. The two states' parabolas cross 0.34 eV up, which is the classical barrier to capture without light. Any error in HSE06's gap passes into these energies. This capture is at the level (0/−1), 0.44 eV above the valence-band top and 2.50 eV below the conduction-band bottom. That isn't among the levels above, since the state at a charge of 0 misses being stable by 0.36 eV where it comes nearest. In that state, with one unpaired electron and 70% of the atoms' spin on one Se, it has 2 Mg at 1.86 to 1.91 Å, and one Se atom has moved 0.8 Å away from it.", "HSE06 often makes so wide a gap too narrow, by a few tenths of an eV or, in the widest, by over 2 eV, so levels may lie further from one edge or both than is given, and one just inside the true gap may be missed."], "on DD-RSH-CAM": ["Our DFT code then relaxed the perfect cell and four of the defect's structures in DD-RSH-CAM, on the same lattice but without dispersion forces. The perfect cell's atoms moved by up to 0.02 Å, which gained 0.04 eV, and the defect's structures were given the same moves beforehand. The valence-band top and the gap of 3.75 eV are DD-RSH-CAM's by our DFT code for the crystal's own cell, whose atoms were relaxed likewise, but on a k-mesh and with its symmetry kept. That widened the gap by 0.01 eV. DD-RSH-CAM's share of exact exchange falls from 100% at short range to 19% at long range, which is the inverse of the crystal's electronic permittivity, and is half way between at 0.4 Å.", "At each structure's end our DFT code searched for a lower electronic state, with the net spin free. The atoms were held in that search, so it can miss a state that is lower only once they have moved. For the states that count it found none more than 0.03 eV lower.", "With r²SCAN+rVV10, VASP also relaxed the states that are stable or nearly so in a larger supercell, of 96 atoms whose images lie 14.2 Å apart, and corrected them likewise. That changed their energies by +0.12 eV at +1, +0.07 eV at 0 and +0.01 eV at −1. DD-RSH-CAM wasn't run in that cell, and its energies at those charges are given the same changes. Any other charge takes the change of the nearest one that was repeated without a trapped carrier. Where its own hole is spread and not trapped, that state takes the change of the one without it.", "As the Fermi level rises through the gap, the defect's charge goes from +1 to −1. (+1/−1) lies 1.15 eV above the valence-band top and 2.60 eV below the conduction-band bottom. It takes more than one electron at once (negative U), and there the charge 0 lies 0.36 eV higher.", "Counting from the valence-band top, the study from r²SCAN+rVV10's energies, in HSE06's gap of 2.9 eV, has (+1/0) unsettled at 0.58 eV; (0/−1) at 0.78 eV. That puts (0/−1) 2.16 eV below HSE06's conduction-band bottom. That study's energy at a charge of 0 isn't plain r²SCAN's, whose self-interaction tends to spread a carrier. The trapped hole's energy is taken from its orbital, as calculated in the same structure without that carrier.", "At a charge of −1, it has 2 Mg at 1.93 Å. At a charge of +1, it has 2 Mg at 1.86 to 1.91 Å, and one Se atom has moved 1.7 Å away from it, and two Se have formed a bond of 2.36 Å.", "The defect's own relaxation in DD-RSH-CAM gained 0.04 eV at +1, 0.03 eV at 0 and 0.02 eV at −1. With self-interaction taken out, the study in r²SCAN traps a hole 0.78 eV from the valence-band top, at a charge of 0. Methods can differ by half an eV or more on such a carrier, even on one structure.", "The following capture's numbers are only for information, and aren't settled, since one of its two states isn't counted as stable. At a charge of 0 the defect can capture an electron from the conduction-band bottom, which frees 2.96 eV. The atoms then move, by 7.1 amu^½ Å in mass-weighted distance, and give 1.30 eV to phonons, so the emission peaks at 1.66 eV. Of that relaxation, 0.12 eV is the correction for the cell's size, mostly for the ions' polarisation beyond it. The motion and its forces are only those within the cell. By the forces that set off that motion, the phonons' mean energy is 21 meV, and so the Huang–Rhys factor is 62. That makes the band 0.39 eV wide at half its height in the cold, and 0.63 eV at 300 K. The two states' parabolas cross 0.53 eV up, which is the classical barrier to capture without light. Any error in DD-RSH-CAM's gap passes into these energies. This capture is at the level (0/−1), 0.79 eV above the valence-band top and 2.96 eV below the conduction-band bottom. That isn't among the levels above, since the state at a charge of 0 misses being stable by 0.36 eV where it comes nearest. In that state, with one unpaired electron and 73% of the atoms' spin on one Se, it has 2 Mg at 1.85 to 1.90 Å, and one Se atom has moved 0.8 Å away from it."]}, "run_times": ["HSE06 single point, with a search for lower states, in our DFT code, 2 runs (48 to 49 atoms): 504 to 539 s each on 8 vCPUs (AMD EPYC, Intel Xeon).", "HSE06 relaxation, with a search for lower states, in our DFT code, 5 runs (48 to 49 atoms): 383 to 762 s each on 8 vCPUs (AMD EPYC, Intel Xeon).", "HSE06 band edges of the host in our DFT code, 2 runs (4 atoms): 9 to 10 s each on 16 vCPUs (AMD EPYC).", "HSE06 relaxation of the host's own cell in our DFT code (4 atoms): 27 s on 8 vCPUs (Intel Xeon).", "DD-RSH-CAM single point, with a search for lower states, in our DFT code, 2 runs (48 to 49 atoms): 188 to 453 s each on 8 vCPUs (AMD EPYC).", "DD-RSH-CAM relaxation, with a search for lower states, in our DFT code, 5 runs (48 to 49 atoms): 497 to 2,780 s each on 8 vCPUs (AMD EPYC, Intel Xeon).", "DD-RSH-CAM band edges of the host in our DFT code, 2 runs (4 atoms): 13 s each on 16 vCPUs (AMD EPYC).", "DD-RSH-CAM relaxation of the host's own cell in our DFT code (4 atoms): 16 s on 8 vCPUs (Intel Xeon).", "HSE06 single point of a reference in our DFT code (2 atoms): 5 s on 8 vCPUs (AMD EPYC).", "r²SCAN+rVV10 single point, with a search for lower states, in our DFT code, 4 runs (48 to 49 atoms): 46 to 63 s each on 8 vCPUs (AMD EPYC).", "r²SCAN+rVV10 single point of a reference in our DFT code (2 atoms): 4 s on 8 vCPUs (AMD EPYC)."]}